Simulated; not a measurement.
{"formula": "GeAsTe3", "space_group": "P-31m", "property": "point defect", "of": {"defect": "As vacancy"}, "method": {"name": "r²SCAN+rVV10 supercell at one k-point, searched from several starting structures in PBEsol, corrected for its size, and set against HSE06's band edges", "program": "VASP 6.6.1, with our DFT code for the band edges and the permittivity, and pydefect 0.10.1 for the correction"}, "notes": ["Charges from +3 to −3 were calculated, in a supercell of 50 atoms whose images lie 10.0 Å apart. There, at one mean-value k-point, away from Γ, VASP relaxed 20 defect structures with PBEsol, and then, with r²SCAN+rVV10, the best at each charge that the defect held. A relaxation stops, often at its first step in the second functional, once it is predicted to gain under 4 meV more in the first or 8 meV in the second, and that gain is counted. One that runs out of steps may have up to 50 meV left. The size correction (after Kumagai and Oba) uses a static permittivity of 13 to 101 by axis."], "caution": "Some of these results are doubtful; see the notes after them.", "values": {"stable_charges": null, "transition_levels": null, "formation_energy_with_fermi_level_at_valence_band_top_eV": null, "formation_energy_with_fermi_level_in_mid_gap_eV": null}, "structure": {"cell": {"a": 7.033, "c": 7.112}, "sites": [["Ge", "2e", 0, 0, 0.1668], ["As", "2c", "1/3", "2/3", 0], ["Te", "6k", 0.355, 0, 0.2624]], "relaxed_in": "r²SCAN+rVV10", "starting_structure": "a guess, made by putting other elements into another crystal's structure, and relaxing or resizing it with learned potentials"}, "ground_state": {"method": "r²SCAN+rVV10", "program": "our DFT code", "energy_above_hull_meV_per_atom": 15, "magnetic_order": "none"}, "notes_on_the_results": {"notes": ["The band edges are HSE06's, by our DFT code, 0.7 eV apart. Aligned by the mean electrostatic potential, HSE06's valence-band top lies 0.13 eV below r²SCAN+rVV10's, and its conduction-band bottom 0.12 eV above r²SCAN+rVV10's, whose gap is 0.41 eV with the supercell's settings. These values leave out spin–orbit coupling, which narrows the ground state's gap by 0.09 eV. Unless it is said below, a deep level stays put while those edges move, so its depth changes by that edge's shift.", "The defect's levels aren't settled, since at a charge of +3 and +2 the whole cell rearranged. Started from the same rearrangement, the perfect supercell gains nothing that matters in PBEsol, so the rearrangement is the defect's own, and reaches too far for this cell.", "The study goes on without counting those runs of the defect, so none of the numbers below is settled. That leaves no calculated state at a charge of +3 and +2, though one there may be stable. It may lie far lower, so any formation energy below may be far too high, and any charge beyond those that were calculated is a guess. As the Fermi level rises through the gap, the defect's charge goes from 0 to −1, then −2, then −3. (0/−1) is shallow: no deeper state of its hole was found, and a hydrogen-like model with a calculated band mass of 0.48 free-electron masses binds it by under 0.01 eV. (−1/−2) is shallow: no deeper state of its hole was found, and a hydrogen-like model with a calculated band mass of 0.48 free-electron masses binds it by roughly 0.01 eV. (−2/−3) is shallow: no deeper state of its hole was found, and a hydrogen-like model with a calculated band mass of 0.48 free-electron masses binds it by roughly 0.023 eV.", "At a charge of −3, its 6 nearest Te (at first 2.94 Å away) move by up to 0.1 Å outwards and 0.1 Å inwards.", "Formation energy, not settled: 0.49 eV with the Fermi level in mid-gap (1.45 eV at the valence-band top and −0.50 eV at the conduction-band bottom), under the conditions of growth that favour the defect most, with a chemical potential, counted from the element at 0 K, of −0.02 eV for As, in equilibrium with elemental Te, solid GeAs₂ from the Materials Project and solid GeTe from Alexandria. Where the energy is below zero, the defect would form until it had moved the Fermi level. These energies put the crystal 15 meV per atom above its competing phases of other formulas, which is within the functional's error, so it is taken as level with them, which narrows the chemical potentials' range or fixes them.", "At a charge of +3 and +2 at least one starting structure didn't settle, or rearranged the whole cell, and is left out.", "These further numbers aren't settled. A state at a charge of −1 isn't counted, since some of the charge is in a band. States at a charge of +3 and +2 aren't counted, since the whole cell rearranged. If they are counted, then by r²SCAN+rVV10's own states, at +3, +2, +1, −1, −2 and −3, (−1/−2) lies 0.09 eV inside the valence band, (+3/−3) lies 0.03 eV above the valence-band top and the uncounted state at a charge of +2 misses being stable by 0.10 eV. A carrier in a wide orbital is counted from its band edge there, and moves with it from r²SCAN to HSE06. The energy of so spread a hole depends on the cell. At its one k-point, the perfect crystal's highest filled level lies 0.23 eV below the valence-band top.", "The remaining notes are on the crystal's structure and ground state.", "In r²SCAN+rVV10, a gap as narrow as this crystal's is often half the real one, or less."], "on_the_method": {"known_error": "This sort of defect wasn't checked systematically, but donors' levels deeper than 0.1 eV were 0.4 eV from measured ones on average, and anion vacancies' 0.6 eV; formation energies were 0.5 eV off for Schottky and Frenkel pairs, nearly all in halides, and a like calculation of neutral oxygen vacancies was 0.8 eV off."}}, "run_times": {"this_property": ["Our DFT code, r²SCAN single point, 2 runs (10 atoms): 7 s (4×4×4 k-mesh) and 9 s (150 k-points) on 4 vCPUs (AMD EPYC).", "Our DFT code, r²SCAN single point with band energies (10 atoms, 81 k-points, bands at 66 k-points): 8 s on 16 vCPUs (AMD EPYC).", "Our DFT code, r²SCAN single point with band energies, 4 runs (10 atoms, 81 k-points): from 9 s to 11 s (both of those: bands at 21 k-points) on 4 vCPUs (AMD EPYC), summing to 39 s.", "Our DFT code, HSE06 single point with band energies (10 atoms, 4×4×4 k-mesh, bands at 3 k-points): 75 s on 16 vCPUs (AMD EPYC).", "Our DFT code, r²SCAN single point with band energies (10 atoms, 4×4×4 k-mesh, bands at 4 k-points): 15 s on 4 vCPUs (Intel Xeon).", "Our DFT code, r²SCAN DFPT Γ-point phonons, permittivity and Born charges with their ground state (10 atoms, 150 k-points, further k-points of its own for the field's response): 92 s on 16 vCPUs (AMD EPYC).", "pydefect, finite-size charge corrections, 23 runs: 2 to 4 s each on 4 vCPUs (Intel Xeon), summing to 51 s.", "Its runs, timed or not, include those on the perfect crystal, and any on an element, but not those behind its hull of competing phases."]}}